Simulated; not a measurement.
{"formula": "FeV(PO4)2F2", "space_group": "P-1", "property": "effective masses", "method": {"name": "r²SCAN+U without spin–orbit coupling or phonons, as the bare bands' conductivity masses, averaged over each edge's carriers at 300 K", "program": "The DFT code and BoltzTraP2 26.3.1"}, "notes": ["A carrier's mass is the harmonic mean over directions.", "The distance to the next band is the least at one k-point, among the states within 0.1 eV of the edge.", "The moments are held in their order, which a real crystal may have lost at 300 K. Another order, even of nearly the same energy, can halve or double a heavy mass.", "These masses can depend strongly on the U, and with the same U two codes differed by a quarter in one of our tests. Real carriers in such a crystal may hop as small polarons, which are left out.", "The remaining notes are on the crystal's structure and ground state.", "In our tests on oxides, the gap in r²SCAN with a U missed measured ones by 0.5 eV on average, and was about as often too wide as too narrow.", "r²SCAN+U can choose the wrong magnetic order, or give one to a crystal that really has none."], "caution": "Some of these results are doubtful; see the notes after them.", "structure": {"cell": {"a": 5.028, "b": 5.189, "c": 7.253, "alpha": 109.95, "beta": 107.28, "gamma": 93.64}, "sites": [["Fe", "1a", 0, 0, 0], ["V", "1h", 0.5, 0.5, 0.5], ["P", "2i", 0.0827, 0.3745, 0.746], ["O", "2i", 0.1458, 0.1431, 0.824], ["O", "2i", 0.1624, 0.664, 0.9136], ["O", "2i", 0.2389, 0.6834, 0.3847], ["O", "2i", 0.2453, 0.3637, 0.5914], ["F", "2i", 0.3639, 0.1929, 0.2497]], "relaxed_in": "r²SCAN+U (U = 2.5 eV on Fe and 1 eV on V)", "starting_structure": "a calculated one from the Materials Project"}, "values": {"electron_mass_mₑ": 4.0, "electron_masses_by_direction_mₑ": {"along a": 1.7, "at 20° from c": 10, "at 9° from the normal to the ac plane": 16}, "electron_density_of_states_mass_mₑ": 4.8, "effective_density_of_conduction_states_at_300_K_per_cm3": 2.6e+20, "distance_to_the_next_conduction_band_of_its_spin_eV": 0.01, "hole_mass_mₑ": 3.6, "hole_masses_by_direction_mₑ": {"at 4° from [01−1]": 1.4, "at 22° from [1−1−1]": 13, "at 12° from [111]": 20}, "hole_density_of_states_mass_mₑ": 7.2, "effective_density_of_valence_states_at_300_K_per_cm3": 4.8e+20, "distance_to_the_next_valence_band_of_its_spin_eV": 0.17}, "ground_state": {"method": "r²SCAN+U", "program": "dft", "energy_above_hull_meV_per_atom": 46, "magnetic_order": "antiferromagnetic"}, "notes_on_the_results": {"notes": ["The magnetic cell is twice as large as the crystal's primitive cell. That folds the bands, so the next band can be the same one, brought from another wavevector.", "The remaining notes are on the crystal's structure and ground state.", "Started from a learned potential's guess instead, DFT relaxes the crystal into another form, with space group P-1 and 11.62 Å³ per atom, which is 5 meV per atom lower."], "on_the_method": {"known_error": "We have no test on magnets or on bands as narrow as its electrons' and holes', whose masses depend strongly on the functional and the U, and whose real carriers often hop as small polarons."}}, "run_times": {"this_property": ["r²SCAN+U single point with band energies, 6 runs (28 atoms, 140 k-points, spin-polarised): from 36 s (bands at 1 k-point) to 81 s (bands at 320 k-points) on 16 vCPUs (AMD EPYC), summing to 6.3 min.", "BoltzTraP2, band interpolation and Boltzmann transport (28 atoms, 20 bands, 626 irreducible k-points): 14 s on 4 vCPUs (AMD EPYC).", "Together these used 1.7 vCPU-hours."]}}